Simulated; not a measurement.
{"formula": "MgMnRh2C", "space_group": "P4/mmm", "property": "magnetocrystalline anisotropy and orbital moments", "method": {"name": "r²SCAN with spin–orbit coupling, in the projected form, by second variation, summed by tetrahedra", "program": "dft", "known_error": "On 20 ferromagnetic metals in our tests, given their measured structures and orders, it had the measured easy direction for 16 and the anisotropy constant within a factor of two for 10, but another order can reverse its sign. r²SCAN has no unique form for spins that can tilt. On 60 random magnets with small cells, in the DFT code but with smearing, older PAW data and coarser k-meshes, the spin–orbit part in its multicollinear form, which we trust less, differed from the projected form's by a median of 21%, and had the other sign for 6. In the projected form, second variation came within 10% of self-consistent runs for 56 of the 58 of those that had both."}, "notes": ["The anisotropy is for 0 K, and includes the dipolar energy. We haven't tested the orbital moments against measurements.", "The remaining notes are on the crystal's structure and ground state.", "r²SCAN can give a metal moments that are too large, or that the real one lacks, and can choose the wrong order."], "values": {"anisotropy_constant_MJ_per_m3": -1.21, "anisotropy_energy_meV_per_magnetic_atom": -0.49, "easy_plane_at_right_angles_to": "c", "direction_is_clear_of_the_k_point_error": true, "orbital_moments_μB": {"spins along c": {"Mn": 0.014, "C": 0.002}, "spins along a": {"Mn": 0.021, "C": -0.001}}}, "structure": {"cell": {"a": 4.063, "c": 3.951}, "sites": [["Mg", "1a", 0, 0, 0], ["Mn", "1c", 0.5, 0.5, 0], ["Rh", "2e", 0, 0.5, 0.5], ["C", "1d", 0.5, 0.5, 0.5]], "relaxed_in": "r²SCAN", "starting_structure": "a calculated one from the Alexandria database"}, "ground_state": {"method": "r²SCAN", "program": "dft", "energy_above_hull_meV_per_atom": 80, "magnetic_order": "antiferromagnetic"}, "notes_on_the_results": {"notes": ["In the calculated order, spins are parallel out to 3.95 Å, and opposed in all of the Mn–Mn pairs at 4.06 Å and in all at 5.67 Å. The real crystal's pattern can be another.", "Spin–orbit coupling is added to the collinear state by second variation. In r²SCAN the spin moments within atomic spheres are Mn ±3.07, C ±0.09 μB.", "The spins lie in the plane at right angles to c. Along c they cost 0.49 meV per magnetic atom more, so K = −1.21 MJ/m³, to within about 0.05 from the k-points and how they are summed.", "In meV per magnetic atom, the energy along a less that along c is made of −0.50 from spin–orbit coupling in second variation with smearing, −0.02 from removing the smearing and +0.03 from the dipolar fields between the atoms (without a sample's shape). Half the change in each element's spin–orbit energy is Mg +0.00, Mn −0.39, Rh −0.11, C +0.00. That splits what two elements cause together equally between them, and would add up to the first part if second order were exact.", "Orbital moments are means over a site's atoms, projected on orthogonalised (Löwdin) atomic orbitals, in second variation, and positive where parallel to the atom's spin.", "The dipolar part is summed over the spin density of the run without spin–orbit coupling. It leaves out each atom's field on itself, taking an atom to be all the points that lie nearest to it. With touching spheres as the atoms, it would be +0.00 meV per magnetic atom, in place of +0.03.", "In its projected form, r²SCAN sees the spin density only along the direction that is being tested, so a tilt of the spins away from that direction has no exchange field.", "The finest k-mesh has 3,456 points. The directions' energies are summed on it by tetrahedra, which have no smearing but converge more slowly with the k-mesh. The density, the spin and orbital moments and the elements' shares have a Gaussian smearing of 0.1 eV. The PAW data and the cutoff, of 528 eV, are the defaults of the DFT code."]}, "run_times": {"this_property": ["r²SCAN single point (10 atoms, 432 k-points, spin-polarised): 46 s on 4 vCPUs (Intel Xeon).", "NumPy and SciPy, dipolar sum over the spin density: 10 s on 4 vCPUs (Intel Xeon).", "r²SCAN single point with force-theorem magnetic anisotropy, continued from the converged state (10 atoms, 432 k-points, 3,456-point k-mesh for the non-self-consistent bands, spin-polarised): 7.4 min on 4 vCPUs (Intel Xeon).", "Together these used 33 vCPU-minutes."]}}